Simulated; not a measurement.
{"what": "the In 3d, Hf 4f and O 1s XPS lines at a defect", "defect": "a vacancy of O", "place": "1.3 Å into the amorphous In₂O₃ from interface 1, amorphous In₂O₃ under amorphous HfO₂", "stack": "amorphous HfO₂ on amorphous In₂O₃", "series": ["XPS lines: the O vacancy in a stack of amorphous HfO₂ on amorphous In₂O₃, by its depth at interface 1, amorphous In₂O₃ under amorphous HfO₂"], "model": "The clean cell has 250 atoms and is 11.0 × 11.0 Å in the plane. It repeats 14 Å of amorphous In₂O₃ and 12 Å of amorphous HfO₂, with no vacuum. The periodic stack has 14 Å of amorphous In₂O₃ and 12 Å of amorphous HfO₂, with two abrupt interfaces and no hydrogen. Both glasses were melted and quenched together, with walls to keep their cations from mixing, on the learned potential NEP89, and then annealed on the learned potential PET-MAD, while a restraint kept the layers from polarising along the normal. This one was chosen from 8 that r²SCAN relaxed, by their energies, gaps, built-in fields and odd coordinations. r²SCAN aged it by keeping whichever of 420 local disturbances lowered it without ordering the glass further, and relaxed its atoms and its period at a fixed area. It is one model of many possible local structures.", "method": "XPS binding energies by ΔSCF in VASP 6.6.1, with plane waves to 420 eV and PAW potentials, in the screened hybrid HSE06, the meta-GGA r²SCAN and the GGA PBEsol, each self-consistent. A binding energy is the total energy with one core electron taken from one atom, less the ground state's, with the atoms held. The valence electrons relax about the hole. The hole is spherical and has no spin, and the other core electrons are frozen, so there are no multiplets, spin–orbit splittings, satellites or widths. The structures were relaxed beforehand in our DFT code's HSE06. The runs have the one k-point (¼, ¼, ¼). The electron leaves the cell, and the hole's periodic images are removed by this study's own solution of Komsa and Pasquarello's model, with the layers' calculated optical permittivities. That leaves a lone hole at its nearest interface, with the thick layer on each side going on for ever, and with any layer of under 8.5 Å between them as it is. No layer has free carriers. The defect has the lowest form that a search found near its site, from starts that were built by rule or proposed by learned potentials. It's named as it was built, and its bonds show what it became. Only a few of the added and near atoms have a hole. Most near ones were picked for a bond to an added atom or for the largest change of their potential in our DFT code, so they aren't typical. Each charge has the spin that a search for lower electronic states found in our DFT code, and keeps it with the hole. Of the charges that stayed at the defect, those given are up to three that HSE06 has lowest as the Fermi level crosses the upper half of the gap of amorphous In₂O₃, with the one at its top, and the neutral one of a bare O vacancy. None under −4 was tried, and those over +4 only for some impurities and added protons. The defect's own images are removed by that model too, with static permittivities, and its cell is lined up with the clean stack at the far atoms. The PAW files are Hf_sv_GW, In_d and O. VASP's warning from BRMIX comes once, as a charged cell's run starts from neutral atoms' densities, and is harmless there. Where mixing didn't settle, a run went on by direct minimisation, and any error from FEXCP is that first try's.", "known_errors": "Against measurements, this study's HSE06 values (r²SCAN's at metals) were off on average by 0.32 eV (28.4%) in 55 shifts of atoms at interfaces or defects (with the right sign in 50 of the 51 of 0.3 eV or more), 0.33 eV (12.1%) in 16 shifts between layers (with the right sign in 16 of the 16 of 0.3 eV or more) and 0.42 eV (42% of a typical shift of 1 eV) in 38 lines counted from another element's or from a metal's Fermi level. Our marks are 25% with nine right signs in ten for each of the first two groups, and 0.5 eV for the third. By those, the first misses. Without GeO₂'s values, whose miss led us to change Ge's PAW file, the first group was 0.29 eV (26.6%) off, and the first misses. 49 more measured values have no calculated one. A measured peak's assignment to a bonding is itself often inferred, and some were measured on another shell, as Ga's and Ge's 3d. Of the shifts in the first two groups, In's 2 were 0.20 eV (41%) off, too small; O's 12 were 0.50 eV (32.1%) off. As a test of the frozen core, HSE06's shifts between gas molecules were set against all-electron ΔSCF in PySCF: In 3d was, in one shift, within 0.01 eV (1%); Hf 4f was, on average over 3 shifts, 0.29 eV (21%) too large; O 1s was, on average over 15 shifts, 0.02 eV (1%) off. In r²SCAN, a cell of twice the area moved six shifts in three clean stacks by up to 0.04 eV (4% of a shift of 1 eV), and a 4 × 4 mesh of k-points by up to 0.01. A shift between two layers includes this model's interface dipole. Its error can only be judged from the band offsets, which have the functional's own error too. Over this study's defects the size checks average 0.02, 0.03 and 0.07 eV at charges 0, ±1 and ±2 (about 9, 3 and 6% of the initial-state changes), though far-reaching forms have none. At ±3 and ±4, where few have one, the correction for the defect's images averages 0.4 eV (25%). No higher charge has one, so those are the least sure. ", "notes": ["With the defect in charge +2, 11 bonds beyond the defect's own atoms have formed or broken, so the changes include a rearrangement of the stack."], "conventions": "A shift is positive where the binding energy is higher, and counts from a layer's mean line in the clean stack: In 3d and O 1s from that of the amorphous In₂O₃ and Hf 4f from that of the amorphous HfO₂. A mean line is that of the layer's regular inner atoms, with their mean initial state and the mean screening of up to three of them. A shift's initial-state part is that of the core's Kohn–Sham level in the ground state, and its final-state part is the rest, which comes from how the hole is screened. Each binding energy is calculated as a difference from the same line in a gas, and put on an absolute scale by the measured O 1s at 539.9 eV in H₂O (as given in Huang, J. Chem. Theory Comput., 20, 7990, 2024). A shift uses no measured value. The valence edge of amorphous In₂O₃ is its bulk's, at the layer's middle in the clean stack, in each functional's own bands, and a crystal's includes spin–orbit coupling. Its distance from this cell's last filled level is our DFT code's, with r²SCAN's for PBEsol. A measurement from the Fermi level is higher by that level's height over the edge. An IAO charge is an atom's charge in our DFT code's intrinsic atomic orbitals, in HSE06, without the hole. Atoms keep their numbers in the clean stack. A depth counts from the plane that divides two layers, which an interface's own atoms can lie on either side of. Interface 1 is amorphous In₂O₃ under amorphous HfO₂. Interface 2 is amorphous In₂O₃ over amorphous HfO₂. Added atoms follow the last. A change is an atom's binding energy with the defect, less its own in the clean stack. Places in Å count from the defect's centre, with z across the layers.", "mean_lines_of_the_clean_stack": [{"line": "In 3d", "layer": "amorphous In₂O₃", "inner_atoms": 30, "of_which_a_hole_counts_in_the_mean": 3, "shift_eV": "the zero", "In 3d binding energy from the valence edge of amorphous In₂O₃, less that of gaseous InCl₃ from the vacuum, eV": {"HSE06": -11.24, "r²SCAN": -10.57, "PBEsol": -10.33}, "standard_deviation_of_their_initial_state_shifts_in_PBEsol_eV": 0.19, "slope_of_the_layer's_initial_state_shifts_along_z_in_PBEsol_eV_per_nm": -0.18, "part of the line that is screening by the other layers, in the continuum model, eV": 0.0}, {"line": "O 1s", "layer": "amorphous In₂O₃", "inner_atoms": 43, "of_which_a_hole_counts_in_the_mean": 3, "shift_eV": "the zero", "O 1s binding energy from the valence edge of amorphous In₂O₃, eV": {"HSE06": 527.44, "r²SCAN": 528.15, "PBEsol": 528.51}, "standard_deviation_of_their_initial_state_shifts_in_PBEsol_eV": 0.33, "slope_of_the_layer's_initial_state_shifts_along_z_in_PBEsol_eV_per_nm": -0.18, "part of the line that is screening by the other layers, in the continuum model, eV": 0.0}, {"line": "Hf 4f", "layer": "amorphous HfO₂", "inner_atoms": 21, "of_which_a_hole_counts_in_the_mean": 3, "shift_eV": "the zero", "Hf 4f binding energy from the valence edge of amorphous In₂O₃, less that of gaseous HfF₄ from the vacuum, eV": {"HSE06": -11.4, "r²SCAN": -10.61, "PBEsol": -10.35}, "standard_deviation_of_their_initial_state_shifts_in_PBEsol_eV": 0.19, "slope_of_the_layer's_initial_state_shifts_along_z_in_PBEsol_eV_per_nm": 0.0, "part of the line that is screening by the other layers, in the continuum model, eV": 0.0}, {"line": "O 1s", "layer": "amorphous HfO₂", "inner_atoms": 40, "of_which_a_hole_counts_in_the_mean": 3, "shift_eV": {"HSE06": 0.18, "r²SCAN": 0.19, "PBEsol": 0.23}, "O 1s binding energy from the valence edge of amorphous In₂O₃, eV": {"HSE06": 527.63, "r²SCAN": 528.35, "PBEsol": 528.74}, "standard_deviation_of_their_initial_state_shifts_in_PBEsol_eV": 0.23, "slope_of_the_layer's_initial_state_shifts_along_z_in_PBEsol_eV_per_nm": 0.0, "part of the line that is screening by the other layers, in the continuum model, eV": 0.0}], "the_same_atoms_in_the_clean_stack": [{"atom": "In1", "place": "3.0 Å into the amorphous In₂O₃ from interface 1", "bonds_angstrom": {"O57": 2.046, "O90": 2.169, "O70": 2.198, "O91": 2.244, "O225": 2.307, "O115": 2.365}, "iao_charge": 1.2, "In 3d shift, eV": {"HSE06": -0.13, "r²SCAN": -0.12, "PBEsol": -0.13}, "parts_of_PBEsol's_shift_eV": {"initial_state": -0.09, "final_state": -0.04}}, {"atom": "Hf146", "place": "0.5 Å into the amorphous HfO₂ from interface 1", "bonds_angstrom": {"O126": 1.981, "O106": 2.035, "O180": 2.156, "O91": 2.192, "O56": 2.206, "O60": 2.229, "O90": 2.31}, "iao_charge": 1.55, "Hf 4f shift, eV": {"HSE06": -0.31, "r²SCAN": -0.29, "PBEsol": -0.3}, "parts_of_PBEsol's_shift_eV": {"initial_state": -0.25, "final_state": -0.05}}, {"atom": "O57", "place": "4.1 Å into the amorphous In₂O₃ from interface 1", "bonds_angstrom": {"In1": 2.046, "In8": 2.049, "In46": 2.124}, "bond_angles_degrees": [104, 113, 141], "iao_charge": -0.85, "O 1s shift, eV": {"HSE06": -0.83, "r²SCAN": -0.8, "PBEsol": -0.76}, "parts_of_PBEsol's_shift_eV": {"initial_state": -0.84, "final_state": 0.08}}, {"atom": "O60", "place": "0.1 Å into the amorphous In₂O₃ from interface 1", "bonds_angstrom": {"In13": 2.099, "In18": 2.123, "Hf153": 2.184, "Hf146": 2.229}, "iao_charge": -0.81, "O 1s shift, eV": {"HSE06": 0.23, "r²SCAN": 0.23, "PBEsol": 0.26}, "parts_of_PBEsol's_shift_eV": {"initial_state": -0.05, "final_state": 0.31}}], "with_the_defect": [{"charge": "+2", "net_spin_moment_mu_B": 0, "Fermi levels at which our DFT code's HSE06 has it lowest of the charges that stayed at the defect, in eV over the valence edge of amorphous In₂O₃ where that layer comes nearest, in a gap of 2.04 eV": [0.0, 2.04], "place": "1.3 Å into the amorphous In₂O₃ from interface 1", "new_bonds_angstrom": {"In2–O216": 2.29, "In8–O64": 2.22, "In13–O174": 2.28, "In17–O57": 2.23, "In35–O101": 2.48, "In38–O225": 2.34, "In48–O122": 2.36}, "broken_bonds_angstrom": {"In2–O79": 3.14, "In8–O239": 3.13, "In13–O90": 2.62, "In46–O225": 3.26, "O129–Hf147": 3.09}, "atoms_with_a_hole": [{"atom": "In1", "which": "2.5 Å from the defect's centre", "place": "3.1 Å into the amorphous In₂O₃ from interface 1", "bonds_angstrom": {"O90": 2.072, "O57": 2.076, "O70": 2.078, "O115": 2.222, "O225": 2.43}, "iao_charge": 1.21, "In 3d shift, eV": {"HSE06": 0.58, "r²SCAN": 0.55, "PBEsol": 0.51}, "parts_of_PBEsol's_shift_eV": {"initial_state": 0.56, "final_state": -0.05}, "change_eV": {"HSE06": 0.7, "r²SCAN": 0.67, "PBEsol": 0.63}, "parts_of_PBEsol's_change_eV": {"initial_state": 0.65, "final_state": -0.02}}, {"atom": "Hf146", "which": "2.4 Å from the defect's centre", "place": "0.7 Å into the amorphous HfO₂ from interface 1", "bonds_angstrom": {"O126": 1.942, "O180": 2.008, "O106": 2.035, "O56": 2.131, "O60": 2.179, "O90": 2.222}, "iao_charge": 1.52, "Hf 4f shift, eV": {"HSE06": -0.22, "r²SCAN": -0.22, "PBEsol": -0.23}, "parts_of_PBEsol's_shift_eV": {"initial_state": -0.23, "final_state": 0.0}, "change_eV": {"HSE06": 0.09, "r²SCAN": 0.08, "PBEsol": 0.07}, "parts_of_PBEsol's_change_eV": {"initial_state": 0.03, "final_state": 0.04}}, {"atom": "O57", "which": "2.1 Å from the defect's centre", "place": "3.2 Å into the amorphous In₂O₃ from interface 1", "bonds_angstrom": {"In1": 2.076, "In8": 2.179, "In17": 2.23, "In46": 2.31}, "iao_charge": -0.82, "O 1s shift, eV": {"HSE06": 0.26, "r²SCAN": 0.24, "PBEsol": 0.22}, "parts_of_PBEsol's_shift_eV": {"initial_state": 0.29, "final_state": -0.07}, "change_eV": {"HSE06": 1.09, "r²SCAN": 1.04, "PBEsol": 0.97}, "parts_of_PBEsol's_change_eV": {"initial_state": 1.13, "final_state": -0.16}}, {"atom": "O60", "which": "2.3 Å from the defect's centre", "place": "0.3 Å into the amorphous In₂O₃ from interface 1", "bonds_angstrom": {"In18": 2.129, "In13": 2.147, "Hf146": 2.179, "Hf153": 2.251}, "iao_charge": -0.8, "O 1s shift, eV": {"HSE06": 0.78, "r²SCAN": 0.75, "PBEsol": 0.71}, "parts_of_PBEsol's_shift_eV": {"initial_state": 0.49, "final_state": 0.22}, "change_eV": {"HSE06": 0.55, "r²SCAN": 0.52, "PBEsol": 0.45}, "parts_of_PBEsol's_change_eV": {"initial_state": 0.53, "final_state": -0.08}}], "near_atoms_angstrom": {"In17": [1.2, 1.66, -0.09], "O57": [0.4, 0.75, -1.96], "O60": [-0.9, -1.93, 0.96], "Hf146": [0.9, -1.16, 1.92], "In1": [1.22, -1.15, -1.83], "O126": [2.0, 0.39, 1.52], "O90": [1.68, -1.98, 0.01], "In18": [-2.19, -1.32, -0.62], "O106": [-0.58, 0.02, 2.68], "O112": [-2.31, 0.49, -1.6], "O102": [-0.58, 2.89, 0.42], "O225": [2.8, 0.49, -0.96], "O115": [-0.84, -1.89, -2.21], "O116": [-3.0, -0.16, 1.12], "In29": [-2.51, 2.08, -0.13], "In8": [-1.18, 0.26, -3.38], "O203": [1.81, 2.89, 1.54]}, "PBEsol's initial-state changes of the near atoms' lines, with no hole, eV": {"In17 3d": 0.51, "O57 1s": 1.13, "O60 1s": 0.53, "Hf146 4f": 0.03, "In1 3d": 0.65, "O126 1s": 0.36, "O90 1s": 0.02, "In18 3d": 0.64, "O106 1s": 0.17, "O112 1s": 0.63, "O102 1s": 0.42, "O225 1s": -0.01, "O115 1s": 0.37, "O116 1s": 0.26, "In29 3d": 0.17, "In8 3d": 0.41, "O203 1s": 0.16}}, {"charge": "0", "net_spin_moment_mu_B": 0, "Fermi levels at which our DFT code's HSE06 has it lowest of the charges that stayed at the defect, in eV over the valence edge of amorphous In₂O₃ where that layer comes nearest, in a gap of 2.04 eV": "none", "place": "1.3 Å into the amorphous In₂O₃ from interface 1", "broken_bonds_angstrom": {"In24–O61": 2.78, "O129–Hf147": 2.98}, "atoms_with_a_hole": [{"atom": "In1", "which": "2.4 Å from the defect's centre", "place": "3.1 Å into the amorphous In₂O₃ from interface 1", "bonds_angstrom": {"O57": 2.026, "O90": 2.117, "O70": 2.137, "O225": 2.238, "O115": 2.499}, "iao_charge": 1.12, "In 3d shift, eV": {"HSE06": -0.14, "r²SCAN": -0.11, "PBEsol": -0.02}, "parts_of_PBEsol's_shift_eV": {"initial_state": 0.33, "final_state": -0.35}, "change_eV": {"HSE06": -0.02, "r²SCAN": 0.01, "PBEsol": 0.1}, "parts_of_PBEsol's_change_eV": {"initial_state": 0.42, "final_state": -0.32}}, {"atom": "Hf146", "which": "2.3 Å from the defect's centre", "place": "0.6 Å into the amorphous HfO₂ from interface 1", "bonds_angstrom": {"O126": 1.961, "O106": 2.032, "O180": 2.043, "O56": 2.127, "O60": 2.203, "O90": 2.327}, "iao_charge": 1.49, "Hf 4f shift, eV": {"HSE06": -0.45, "r²SCAN": -0.41, "PBEsol": -0.31}, "parts_of_PBEsol's_shift_eV": {"initial_state": -0.03, "final_state": -0.28}, "change_eV": {"HSE06": -0.15, "r²SCAN": -0.11, "PBEsol": 0.0}, "parts_of_PBEsol's_change_eV": {"initial_state": 0.22, "final_state": -0.22}}, {"atom": "O57", "which": "3.0 Å from the defect's centre", "place": "4.2 Å into the amorphous In₂O₃ from interface 1", "bonds_angstrom": {"In1": 2.026, "In8": 2.044, "In46": 2.158}, "bond_angles_degrees": [107, 109, 143], "iao_charge": -0.84, "O 1s shift, eV": {"HSE06": -0.84, "r²SCAN": -0.78, "PBEsol": -0.65}, "parts_of_PBEsol's_shift_eV": {"initial_state": -0.5, "final_state": -0.15}, "change_eV": {"HSE06": -0.01, "r²SCAN": 0.02, "PBEsol": 0.11}, "parts_of_PBEsol's_change_eV": {"initial_state": 0.33, "final_state": -0.22}}, {"atom": "O60", "which": "2.4 Å from the defect's centre", "place": "0.2 Å into the amorphous In₂O₃ from interface 1", "bonds_angstrom": {"In18": 2.106, "In13": 2.156, "Hf146": 2.203, "Hf153": 2.247}, "iao_charge": -0.81, "O 1s shift, eV": {"HSE06": 0.42, "r²SCAN": 0.44, "PBEsol": 0.5}, "parts_of_PBEsol's_shift_eV": {"initial_state": 0.37, "final_state": 0.13}, "change_eV": {"HSE06": 0.19, "r²SCAN": 0.21, "PBEsol": 0.24}, "parts_of_PBEsol's_change_eV": {"initial_state": 0.41, "final_state": -0.17}}], "near_atoms_angstrom": {"In17": [0.77, 1.58, -0.01], "Hf146": [0.95, -1.07, 1.85], "O60": [-0.9, -1.93, 1.01], "In1": [1.22, -0.8, -1.86], "In18": [-2.17, -1.27, -0.54], "O90": [1.66, -1.99, -0.17], "O126": [2.42, 0.13, 1.36], "O106": [-0.5, 0.04, 2.73], "O112": [-2.37, 0.49, -1.57], "O57": [0.2, 0.61, -2.9], "O225": [2.48, 1.0, -1.42], "O115": [-0.97, -1.95, -2.23], "O116": [-3.06, -0.2, 1.19], "In29": [-2.53, 2.12, -0.15], "O102": [-0.82, 3.26, 0.53], "O203": [1.56, 2.7, 1.68], "In13": [0.26, -3.63, 0.36]}, "PBEsol's initial-state changes of the near atoms' lines, with no hole, eV": {"In17 3d": 0.34, "Hf146 4f": 0.22, "O60 1s": 0.41, "In1 3d": 0.42, "In18 3d": 0.49, "O90 1s": 0.32, "O126 1s": 0.35, "O106 1s": 0.25, "O112 1s": 0.3, "O57 1s": 0.33, "O225 1s": 0.12, "O115 1s": 0.21, "O116 1s": 0.21, "In29 3d": 0.16, "O102 1s": 0.05, "O203 1s": 0.13, "In13 3d": 0.19}}], "agreement_of_the_functionals_on_the_changes": {"margin": 0.1, "all methods": {"on_each_atom's_sign": {"agree": 4, "disagree": 0, "too_close_to_tell": 4}, "on_each_pair's_order": {"agree": 22, "disagree": 0, "too_close_to_tell": 6}}, "r²SCAN against HSE06": {"on_each_atom's_sign": {"agree": 5, "disagree": 0, "too_close_to_tell": 3}, "on_each_pair's_order": {"agree": 24, "disagree": 0, "too_close_to_tell": 4}, "mean_difference": 0.0, "mean_absolute_difference_as_percent_of_the_mean_size": 8.6, "mean_absolute_difference_in_changes_between_atoms_as_percent_of_their_mean_size": 8.1}, "PBEsol against HSE06": {"on_each_atom's_sign": {"agree": 4, "disagree": 0, "too_close_to_tell": 4}, "on_each_pair's_order": {"agree": 22, "disagree": 0, "too_close_to_tell": 6}, "mean_difference": 0.0162, "mean_absolute_difference_as_percent_of_the_mean_size": 26.8, "mean_absolute_difference_in_changes_between_atoms_as_percent_of_their_mean_size": 25.8}}, "median minutes for one hole on 32 CPUs, with each functional starting from the last one's orbitals": {"PBEsol": 7.5, "r²SCAN": 6.5, "HSE06": 50.1}, "run_times": ["single points of the ground state in VASP, in PBEsol, then r²SCAN, then HSE06, 3 runs (249 to 250 atoms): 4,957 to 6,479 s each on 32 vCPUs (AMD EPYC, Intel Xeon).", "single points with a core hole in VASP, in PBEsol, then r²SCAN, then HSE06, 24 runs (249 to 250 atoms): 2,867 to 7,631 s each on 32 vCPUs (AMD EPYC, Intel Xeon)."]}